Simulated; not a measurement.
{"formula": "YbPdSn", "space_group": "Pnma", "property": "plasma frequency and Fermi velocity", "method": {"name": "r²SCAN", "program": "The DFT code and BoltzTraP2 26.3.1", "known_error": "In our tests on 28 metals, its plasma frequencies missed the measured ones by 13% in the median and were mostly too high, most of all in the magnets Fe and FeSn, at 1.7 and 2.6 times the measured."}, "notes": ["BoltzTraP2 interpolated the bands from 340 irreducible k-points. The sums over the Fermi surface are at 300 K, without spin–orbit coupling. The plasma frequency is Drude's, unscreened. All electrons are taken to have one mean free path λ, which isn't calculated. Correlations that make electrons heavier are left out.", "The remaining notes are on the crystal's structure and ground state.", "r²SCAN binds trivalent Yb too weakly, by about 0.6 eV for each Yb atom beyond its usual error, and divalent YbCl₂ by 0.4, in our tests against measurement. It also puts Yb's filled 4f levels too high, which narrows the gap of a compound of divalent Yb or closes it."], "caution": "The crystal's structure or ground state is in some doubt; see the notes after the results.", "values": {"plasma_frequency_eV": 3.0, "rms_fermi_velocity_1e5_m_per_s": 2.92, "resistivity_times_mean_free_path_1e-16_ohm_m2": 17.5, "lowest_plasma_frequency_eV": 2.55, "highest_plasma_frequency_eV": 3.28, "resistivity_times_mean_free_path_along_best_axis_1e-16_ohm_m2": 14.2, "resistivity_times_mean_free_path_along_worst_axis_1e-16_ohm_m2": 23.5}, "structure": {"cell": {"a": 7.197, "b": 4.629, "c": 7.928}, "sites": [["Yb", "4c", 0.015, 0.25, 0.1979], ["Pd", "4c", 0.2907, 0.25, 0.9075], ["Sn", "4c", 0.1824, 0.25, 0.5814]], "relaxed_in": "r²SCAN", "starting_structure": "a calculated one from the Materials Project"}, "ground_state": {"method": "r²SCAN", "program": "dft", "energy_above_hull_meV_per_atom": 0, "magnetic_order": "none"}, "notes_on_the_results": {"notes": ["The plasma frequency is 3.28 eV along b, 3.13 along a and 2.55 along c, with a root mean square of 3.00. On their own k-mesh, these sums have 0.89 states per eV and atom at the Fermi level.", "The resistivity times λ is 14.2 × 10⁻¹⁶ Ω m² along b, 17.2 along a and 23.5 along c, with a harmonic mean of 17.5.", "The remaining notes are on the crystal's structure and ground state.", "Learned potentials relaxed some other structures of this formula and put them higher, and DFT didn't calculate them, so one may still be lower.", "Spin–orbit coupling takes the ground state's density of states at the Fermi level from 0.91 to 2.14 per eV per atom. So large a change may come from a sharp peak, and is then unreliable."]}, "run_times": {"this_property": ["r²SCAN single point with band energies, 5 runs (12 atoms, 168 k-points): from 13 s (bands at 60 k-points) to 25 s (bands at 320 k-points) on 16 vCPUs (AMD EPYC), summing to 1.8 min.", "BoltzTraP2, band interpolation and Boltzmann transport, 3 runs (12 atoms, 34 bands): from 9 s (60 irreducible k-points) to 15 s (340 irreducible k-points) on 4 vCPUs (AMD EPYC), summing to 37 s.", "Together these used 30 vCPU-minutes."]}}